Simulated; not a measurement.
{"material": "amorphous SiO₂/largely crystalline HfO₂ with an oxide layer of 75% V and 25% La", "family": "dipole layers between amorphous silica and largely crystalline hafnia", "design": {"dopant": "La", "codopant": "V", "share": 75}, "added_cations_1e14_per_cm2": {"La": 1.81, "V": 5.44}, "method": "Learned potentials made this structure. NEP89 quenched the two films, and PET-MAD relaxed them, and then, with every mass set to 25 u, melted the middle of the stack at 5000 K, held it at 3200 K for 4.5 ps, cooled it to 1400 K in 9 ps and then to 100 K, and relaxed it. r²SCAN at 500 eV (PAW, Γ point, dipole correction) then relaxed it for up to 12 steps, towards 0.12 eV/Å. Atoms tagged 0 stayed where the potentials put them, and those tagged 2 moved as one body. The undoped stacks' and crystalline oxides' values were calculated beforehand in the DFT code, with the same PAW files. A threshold shift is the vacuum step of a blank, which is the same stack with a layer of HfO₂, less this stack's.", "check_against_measurements": "This method missed its check: for six elements, differences between mean shifts were 0.32 V off, where 0.25 was allowed and predicting no change gives 0.44. That supports a large change's direction, and not its size. The other quantities are unchecked. No measured shift was compared for V.", "limits": "There is no silicon channel, gate metal or fixed charge, and the layer was put at the interface by hand. The potentials have no explicit long-range electrostatics. PET-MAD's energies favour large dipoles more than r²SCAN's do, so it probably exaggerates differences between layers. The slab's free faces can set its gap. The melt's height is fixed by an assumed volume for each oxide, which the added thickness mostly repeats.", "note": "This is one small glass. Its step scatters from glass to glass by 0.6 to 1.2 V, depending on the layer, so only the mean of many is a prediction. A state's shares are as the DFT code divides it among the atoms, and another division would give other shares.", "zero_of_the_shifts": "The blank only adds HfO₂ to HfO₂, which should shift nothing, yet its vacuum step lies 0.26 ± 0.05 V from that of the stack with no layer, for an unknown cause. So the zero of these shifts is unsure by about that much, and those from the blank were mostly more negative than the measured ones.", "threshold_shift_of_all_cells_V": {"mean": -0.343, "standard_error": 0.073, "cells": 127, "mean_from_the_stack_with_no_layer": -0.077}, "r2SCAN": {"vacuum_step_hafnia_less_silica_eV": -1.709, "slab_gap_eV": 2.081, "highest_filled_state_shares": {"Si": 0.0, "O": 0.92, "Hf": 0.06, "La": 0.0, "V": 0.02}, "lowest_empty_state_shares": {"Si": 0.0, "O": 0.22, "Hf": 0.02, "La": 0.0, "V": 0.75}, "threshold_shift_V": -0.075, "largest_force_left_eV_per_angstrom": 0.115, "dopants": {"La": {"effective_coordination_number": 5.65, "oxygen_bond_angstrom": 2.453, "share_of_its_oxygens_on_Si": 0.29, "share_of_its_oxygens_on_Hf": 0.43}, "V": {"effective_coordination_number": 3.94, "oxygen_bond_angstrom": 1.728, "share_of_its_oxygens_on_Si": 0.16, "share_of_its_oxygens_on_Hf": 0.6}}, "Si_O_Si_bridges": 43, "oxygens_on_one_Si": 10, "O_O_bonds": 0}, "structure_from_the_learned_potentials": {"cell_angstrom": [10.5, 10.5, 30.0], "elements": "Si Si Si O O Si O Si O O O O O Si O Si O Si O O O Si O O Si O O O O O Si Si Si O Si Si O Si O O O O Si O Si O O O O O Si Si O O O Si Si O O O Si O O Si O O O O O O O O O O Hf O Hf Hf Hf O O Hf O O O O O O Hf Hf O Hf Hf O O Hf Hf O O Hf Hf Hf O O O Hf O Hf O Hf Hf O O O O O Hf O O Hf O O O O O O O O O O Hf O O O O O Hf O O Hf O O O Hf O O La V O O V O V O V O O O O O La O V O O O O V O O", "tags": "01111111100001010101110111110010001100111110011111000000000100001001011121112222112112211221212212122121211122121112112211112121121122212122222111111111111111111111111111", "positions_angstrom": [[6.223, 4.49, 6.6], [6.316, 4.356, 9.686], [8.418, 2.49, 10.576], [3.312, 3.018, 12.378], [10.28, 9.894, 11.081], [1.237, 5.838, 10.826], [0.976, 4.9, 9.54], [0.046, 6.124, 13.581], [0.95, 5.342, 12.385], [4.187, 0.811, 5.95], [7.568, 8.087, 6.052], [6.368, 3.982, 8.128], [7.666, 4.291, 5.852], [5.175, 7.093, 13.556], [9.73, 7.758, 7.533], [3.299, 1.605, 11.643], [4.166, 2.169, 8.144], [4.441, 10.046, 13.688], [9.373, 4.705, 7.787], [8.641, 1.816, 12.02], [1.723, 1.359, 11.202], [1.025, 0.08, 11.91], [4.89, 8.663, 6.405], [2.928, 1.699, 15.897], [8.041, 7.631, 12.567], [7.202, 5.7, 9.788], [7.726, 7.828, 10.985], [6.934, 10.42, 10.901], [3.679, 10.112, 8.243], [10.27, 10.38, 7.26], [7.467, 0.125, 9.38], [9.988, 9.17, 8.274], [6.169, 7.696, 6.86], [6.127, 0.39, 8.425], [6.668, 7.208, 9.938], [4.299, 5.96, 11.086], [9.416, 6.224, 5.503], [9.2, 7.764, 5.998], [9.611, 3.467, 10.138], [2.778, 6.247, 10.71], [4.655, 8.562, 13.103], [0.681, 7.302, 14.443], [0.847, 8.734, 10.492], [8.571, 9.499, 8.951], [10.389, 3.931, 8.799], [5.191, 7.224, 10.609], [8.347, 1.475, 9.321], [6.975, 3.241, 10.634], [0.38, 7.212, 10.671], [8.388, 9.09, 13.16], [9.216, 4.729, 6.157], [3.746, 9.859, 6.623], [6.428, 7.874, 8.484], [5.076, 3.48, 5.995], [2.205, 9.547, 6.083], [0.645, 10.102, 5.927], [0.906, 2.618, 6.258], [0.977, 9.071, 8.894], [0.717, 1.18, 5.455], [4.835, 4.653, 10.29], [3.995, 2.358, 6.524], [5.842, 6.102, 6.562], [2.51, 2.918, 6.132], [4.596, 0.791, 8.906], [4.316, 1.131, 10.466], [0.59, 2.769, 7.878], [10.373, 3.712, 5.581], [1.984, 9.246, 11.552], [10.183, 8.895, 5.232], [9.189, 6.537, 12.823], [3.457, 0.496, 12.854], [4.437, 5.92, 12.711], [9.829, 4.598, 22.946], [0.754, 4.522, 17.153], [8.245, 4.381, 19.261], [2.204, 6.214, 18.997], [1.08, 0.463, 23.239], [6.329, 8.371, 24.336], [2.825, 3.124, 24.338], [6.329, 9.845, 22.947], [4.868, 3.126, 20.307], [9.967, 1.992, 20.67], [6.328, 1.872, 22.753], [1.156, 0.696, 21.072], [1.88, 9.865, 17.196], [4.577, 1.828, 24.711], [1.079, 1.833, 24.711], [4.594, 0.677, 21.092], [6.583, 2.02, 20.629], [9.829, 3.126, 24.338], [2.83, 9.848, 22.952], [1.257, 9.854, 19.378], [6.326, 3.123, 24.338], [9.949, 3.214, 19.101], [1.079, 7.081, 24.712], [9.832, 8.375, 24.34], [4.622, 10.049, 19.38], [2.829, 1.875, 22.753], [4.781, 0.138, 17.376], [4.578, 0.461, 23.238], [4.576, 5.709, 23.232], [9.891, 7.226, 20.479], [6.332, 7.121, 22.749], [4.427, 6.104, 21.098], [8.075, 1.828, 24.709], [7.539, 0.304, 12.755], [2.474, 7.282, 16.478], [2.951, 2.161, 20.589], [8.08, 7.078, 24.705], [1.078, 5.714, 23.235], [6.226, 6.768, 20.561], [1.075, 4.275, 24.765], [8.164, 3.28, 20.992], [1.234, 3.21, 20.827], [9.874, 0.399, 19.272], [4.577, 4.269, 24.759], [1.059, 4.613, 19.292], [0.952, 8.466, 20.881], [9.835, 1.877, 22.755], [2.83, 8.373, 24.338], [0.165, 1.974, 15.598], [8.209, 0.694, 21.09], [10.185, 9.741, 15.733], [4.876, 6.862, 15.137], [8.077, 4.27, 24.761], [7.274, 2.616, 18.747], [9.831, 9.848, 22.951], [8.115, 6.039, 21.027], [6.275, 5.159, 19.262], [6.328, 4.595, 22.946], [2.635, 7.141, 20.611], [8.326, 8.552, 20.066], [4.58, 7.076, 24.705], [2.828, 7.124, 22.751], [9.839, 7.127, 22.752], [2.85, 0.836, 19.102], [8.078, 5.71, 23.234], [0.168, 8.343, 18.456], [2.826, 4.597, 22.95], [8.078, 0.459, 23.238], [4.581, 9.518, 24.763], [8.077, 9.52, 24.764], [1.081, 9.523, 24.768], [0.602, 8.103, 16.459], [8.06, 10.002, 17.682], [5.599, 8.322, 19.631], [1.881, 3.216, 14.159], [10.018, 0.67, 14.854], [4.358, 5.613, 17.658], [3.025, 4.838, 15.334], [3.646, 6.13, 16.162], [9.662, 6.655, 16.498], [3.23, 0.205, 16.502], [0.975, 5.875, 21.126], [4.659, 4.128, 18.64], [8.484, 4.259, 17.01], [6.53, 0.358, 19.364], [9.789, 5.764, 19.118], [5.073, 3.103, 17.463], [10.297, 4.784, 14.565], [6.857, 1.428, 16.899], [2.955, 3.673, 18.976], [8.255, 10.094, 19.332], [3.662, 9.769, 15.108], [3.052, 8.826, 19.603], [5.848, 0.321, 13.864], [8.331, 1.009, 14.703], [9.862, 4.986, 16.346], [0.574, 0.554, 13.393], [6.756, 7.012, 13.337]]}, "structure_after_r2SCAN": {"cell_angstrom": [10.5, 10.5, 30.0], "elements": "Si Si Si O O Si O Si O O O O O Si O Si O Si O O O Si O O Si O O O O O Si Si Si O Si Si O Si O O O O Si O Si O O O O O Si Si O O O Si Si O O O Si O O Si O O O O O O O O O O Hf O Hf Hf Hf O O Hf O O O O O O Hf Hf O Hf Hf O O Hf Hf O O Hf Hf Hf O O O Hf O Hf O Hf Hf O O O O O Hf O O Hf O O O O O O O O O O Hf O O O O O Hf O O Hf O O O Hf O O La V O O V O V O V O O O O O La O V O O O O V O O", "tags": "01111111100001010101110111110010001100111110011111000000000100001001011121112222112112211221212212122121211122121112112211112121121122212122222111111111111111111111111111", "positions_angstrom": [[6.223, 4.49, 6.6], [6.361, 4.352, 9.684], [8.454, 2.482, 10.58], [3.459, 2.895, 12.527], [10.401, 9.887, 11.132], [1.351, 5.822, 10.695], [1.034, 4.904, 9.422], [0.286, 5.91, 13.437], [1.102, 5.206, 12.19], [4.187, 0.811, 5.95], [7.568, 8.087, 6.052], [6.368, 3.982, 8.128], [7.666, 4.291, 5.852], [5.403, 6.993, 13.498], [9.73, 7.758, 7.533], [3.477, 1.554, 11.677], [4.166, 2.169, 8.144], [4.664, 9.982, 13.723], [9.373, 4.705, 7.787], [8.683, 1.769, 12.004], [1.94, 1.301, 11.125], [1.228, 0.052, 11.844], [4.89, 8.663, 6.405], [3.246, 1.539, 16.094], [8.208, 7.493, 12.488], [7.263, 5.681, 9.741], [7.922, 7.756, 10.909], [6.982, 10.357, 10.901], [3.679, 10.112, 8.243], [10.27, 10.38, 7.26], [7.467, 0.127, 9.368], [9.988, 9.17, 8.274], [6.169, 7.696, 6.86], [6.127, 0.39, 8.425], [6.774, 7.198, 9.912], [4.369, 6.0, 11.061], [9.416, 6.224, 5.503], [9.2, 7.764, 5.998], [9.656, 3.465, 10.158], [2.878, 6.291, 10.572], [5.044, 8.532, 13.144], [1.103, 6.968, 14.313], [0.913, 8.703, 10.479], [8.571, 9.499, 8.951], [10.389, 3.931, 8.799], [5.328, 7.235, 10.648], [8.35, 1.477, 9.322], [7.025, 3.25, 10.644], [0.455, 7.183, 10.638], [8.422, 8.952, 13.138], [9.216, 4.729, 6.157], [3.746, 9.859, 6.623], [6.428, 7.874, 8.484], [5.076, 3.48, 5.995], [2.205, 9.547, 6.083], [0.645, 10.102, 5.927], [0.906, 2.618, 6.258], [0.977, 9.071, 8.894], [0.717, 1.18, 5.455], [4.896, 4.667, 10.308], [3.995, 2.358, 6.524], [5.842, 6.102, 6.562], [2.51, 2.918, 6.132], [4.596, 0.791, 8.906], [4.474, 1.174, 10.464], [0.59, 2.769, 7.878], [10.373, 3.712, 5.581], [2.121, 9.187, 11.469], [10.183, 8.895, 5.232], [9.421, 6.494, 12.828], [3.711, 0.359, 12.782], [4.443, 5.968, 12.689], [10.42, 4.019, 22.583], [1.226, 4.111, 16.731], [8.808, 3.83, 18.967], [2.708, 5.698, 18.603], [1.671, -0.116, 22.876], [6.92, 7.793, 23.973], [3.416, 2.546, 23.975], [6.92, 9.266, 22.584], [5.44, 2.577, 19.966], [10.522, 1.445, 20.314], [6.919, 1.294, 22.39], [1.744, 0.143, 20.731], [2.069, 9.569, 17.014], [5.168, 1.25, 24.348], [1.67, 1.254, 24.348], [5.141, 0.117, 20.724], [7.15, 1.441, 20.276], [10.419, 2.548, 23.975], [3.421, 9.269, 22.589], [1.782, 9.294, 19.141], [6.916, 2.545, 23.975], [10.506, 2.665, 18.735], [1.67, 6.502, 24.349], [10.423, 7.797, 23.977], [5.2, 9.456, 19.048], [3.42, 1.297, 22.39], [5.223, -0.348, 17.115], [5.169, -0.117, 22.875], [5.167, 5.131, 22.868], [10.47, 6.675, 20.097], [6.923, 6.543, 22.386], [5.024, 5.547, 20.731], [8.665, 1.25, 24.346], [7.66, 0.207, 12.722], [2.907, 7.091, 16.379], [3.535, 1.644, 20.232], [8.67, 6.5, 24.342], [1.669, 5.136, 22.872], [6.836, 6.235, 20.231], [1.666, 3.697, 24.402], [8.748, 2.682, 20.672], [1.796, 2.637, 20.452], [10.411, -0.151, 18.955], [5.168, 3.691, 24.396], [1.623, 4.049, 18.903], [1.552, 7.867, 20.602], [10.426, 1.299, 22.391], [3.42, 7.795, 23.975], [0.462, 1.548, 15.746], [8.763, 0.104, 20.743], [10.492, 9.348, 15.418], [5.262, 6.732, 15.101], [8.668, 3.692, 24.397], [7.813, 2.072, 18.429], [10.422, 9.269, 22.588], [8.722, 5.44, 20.666], [6.86, 4.602, 18.98], [6.919, 4.016, 22.583], [3.222, 6.566, 20.236], [8.818, 7.95, 19.796], [5.171, 6.498, 24.342], [3.418, 6.546, 22.388], [10.43, 6.548, 22.389], [3.394, 0.32, 18.699], [8.668, 5.131, 22.87], [0.596, 7.816, 18.271], [3.416, 4.019, 22.586], [8.669, -0.119, 22.875], [5.172, 8.94, 24.4], [8.668, 8.941, 24.401], [1.672, 8.945, 24.405], [0.993, 7.786, 16.229], [8.582, 9.363, 17.379], [6.149, 7.748, 19.286], [2.152, 3.008, 14.396], [10.34, 0.396, 14.784], [4.94, 5.255, 17.531], [3.505, 4.687, 15.246], [4.098, 5.931, 16.134], [9.992, 6.385, 16.307], [3.495, 0.007, 16.6], [1.564, 5.285, 20.741], [5.25, 3.693, 18.347], [8.876, 3.917, 16.781], [7.098, -0.226, 19.023], [10.348, 5.208, 18.719], [5.656, 2.751, 17.101], [10.51, 4.546, 14.387], [7.237, 0.868, 16.595], [3.532, 3.177, 18.655], [8.817, 9.49, 19.006], [3.788, 9.698, 15.063], [3.59, 8.285, 19.242], [6.047, 0.314, 13.98], [8.658, 0.784, 14.602], [10.22, 4.723, 16.188], [0.903, 0.569, 13.349], [6.936, 6.722, 13.131]]}, "run_times": ["melt and quench of 2 cells with the learned potential PET-MAD, 64 runs (170 atoms): 3,049 to 9,246 s each on 4 vCPUs (AMD EPYC).", "r²SCAN relaxation, 128 runs (170 atoms): 120 to 1,245 s each on 16 vCPUs (AMD EPYC, Intel Xeon).", "HSE06 single point, 4 runs (170 atoms): 857 to 1,393 s each on 16 vCPUs (AMD EPYC, Intel Xeon)."]}